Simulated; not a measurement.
{"formula": "Cr3TeBr7", "space_group": "P3m1", "property": "band gap", "method": {"name": "HSE06, without phonons or spin–orbit coupling, but for the values that name the coupling", "program": "dft", "known_error": "In our tests on 44 magnetic insulators of 3d metals, HSE06 missed the measured gap, mostly an edge of absorption, by 0.7 eV on average, and was usually too wide."}, "notes": ["Whether the gap is direct is judged in the zone of the magnetic cell, which is twice as large as the crystal's primitive cell and folds its bands.", "That is with the moments along c, and is only an estimate, since a magnet's band edges may be other states in the two methods.", "The remaining notes are on the crystal's structure and ground state.", "r²SCAN+U+rVV10 can choose the wrong magnetic order, or give one to a crystal that really has none."], "caution": "The crystal's structure or ground state is in some doubt; see the notes after the results.", "values": {"band_gap_eV": 2.29, "gap_type": "indirect", "least_direct_gap_eV": 2.4, "band_gap_with_spin_orbit_eV": 2.15, "sizes_of_the_largest_moments_within_atomic_spheres_μB": {"Cr": 3.08, "Te": 0.34}}, "structure": {"cell": {"a": 7.404, "c": 6.201}, "sites": [["Cr", "3d", 0.1677, 0.8323, 0], ["Te", "1a", 0, 0, 0.2597], ["Br", "1b", "1/3", "2/3", 0.7473], ["Br", "3d", 0.4941, 0.5059, 0.2276], ["Br", "3d", 0.8386, 0.1614, 0.7757]], "relaxed_in": "r²SCAN+U+rVV10 (U = 1 eV on Cr)", "starting_structure": "a calculated one, made by putting other elements into a structure from the Materials Project or the Crystallography Open Database and relaxing it with the learned potential PET-OMat"}, "ground_state": {"method": "r²SCAN+U+rVV10", "program": "dft", "energy_above_hull_meV_per_atom": 9, "band_gap_eV": 1.64, "band_gap_with_spin_orbit_eV": 1.49, "magnetic_order": "antiferromagnetic"}, "notes_on_the_results": {"notes": ["The gap with spin–orbit coupling is HSE06's, less the 0.14 eV that the coupling takes from the gap in r²SCAN+U+rVV10 on this structure.", "The remaining notes are on the crystal's structure and ground state.", "In its magnetic order, a distortion strains the crystal by up to 0.3% and shifts atoms by up to 0.01 Å, which is averaged out in the structure that is given."]}, "run_times": {"this_property": ["HSE06 single point with band energies (22 atoms, 18 k-points, bands at 8 k-points, spin-polarised): 79 s on 32 vCPUs (AMD EPYC)."]}}